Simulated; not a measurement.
{"formula": "Y4Ge3", "space_group": "I-43d", "property": "surface energy and work function", "of": {"face": "(2 1 1)", "terminations": ["Y, with Y at 0.47 Å and Ge at 0.92 Å beneath it as cut", "Y, with Ge at 0.94 Å beneath it as cut"]}, "method": {"name": "r²SCAN on a slab", "program": "dft", "known_error": "In our r²SCAN tests, work functions were 0.2 eV too low on average and up to 0.7 (37 faces of 16 crystals), and five elements' mean surface energies within 21% of measurement; compounds' are untested."}, "notes": ["The surface stress is rough: in our test on one face of a metal, it went from 0.8 to 1.9 N/m with the mesh and the thickness.", "The cut breaks 20.9 Y–Ge (2.89 to 3.25 Å) and 10.4 Y–Y (3.47 Å) bonds per nm², for the two new faces together.", "The slab's two sides differ, so its energy and stress are their means, and any pair of numbers is in the order of the terminations.", "The slab is bare and stoichiometric. A learned potential (PET-OMat) chose its cut and starting positions, from which r²SCAN relaxed it, with its middle held. A reconstruction may have been missed, and no other thickness was tried."], "values": {"mean_surface_energy_J_per_m2": 1.31, "work_function_eV": [2.43, 2.79], "mean_tensile_surface_stress_averaged_over_directions_N_per_m": 0.7, "outer_atoms_move_out_from_slab_middle_A": [{"Y": -0.23}, {"Y": -0.25}]}, "structure": {"cell": {"a": 8.847}, "sites": [["Y", "16c", 0.0648, 0.0648, 0.0648], ["Ge", "12a", 0.375, 0, 0.25]], "relaxed_in": "r²SCAN", "starting_structure": "a calculated one from the Alexandria database", "slab": {"atoms": 42, "thickness_A": 10.8, "surface_cell": {"a": 7.66, "b": 12.51, "gamma": 90.0}}}, "ground_state": {"method": "r²SCAN", "program": "dft", "energy_above_hull_meV_per_atom": 0, "magnetic_order": "none"}, "notes_on_the_results": {"notes": ["Another cut of this face gives 1.34 J/m², as the mean of its two sides."]}, "run_times": {"this_property": ["The learned potential PET-OMat, first guess at the structure, which DFT may not use (14 atoms): 16 s on 4 vCPUs (Intel Xeon).", "The learned potential PET-OMat, screening and relaxations of candidate slabs, 3 runs (at most 112 atoms): from 60 s (1 face) to 3.7 min (8 faces) on 16 vCPUs (AMD EPYC), summing to 5.9 min.", "r²SCAN relaxation in a fixed cell, 7 runs (cell with vacuum): from 61 s (42 atoms, 15 k-points, 5 steps) to 3.9 min (56 atoms, 15 k-points, 5 steps) on 16 vCPUs (AMD EPYC), summing to 15 min.", "r²SCAN single point, 9 runs: from 59 s (42 atoms, 40 k-points, cell with vacuum) to 4.6 min (56 atoms, 32 k-points, cell with vacuum) on 16 vCPUs, summing to 20 min.", "r²SCAN single point (42 atoms, 40 k-points, cell with vacuum): 6 s on one H100 GPU.", "r²SCAN single point (14 atoms, 735 k-points): 3.2 min on 4 vCPUs (Intel Xeon 6975P-C).", "r²SCAN single point with band energies (42 atoms, 49 k-points, bands at 16 k-points, cell with vacuum): 1.8 min on 16 vCPUs (AMD EPYC).", "Together these used 12 vCPU-hours and 6 s of an H100.", "These runs were for 7 cuts of its faces together."]}}